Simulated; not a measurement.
{"property": "how strain changes a hop's barrier", "host": "fluorite-type CaF2", "formula": "CaF2", "defect": "an interstitial Zn", "symbol": "Zn_i", "method": "Plane-wave PAW DFT, in a supercell of 120 sites with one k-point away from Γ, Gaussian smearing of 0.01 eV and no symmetry, at 0 K and without vibrations, dispersion or spin–orbit coupling. The starts are the lowest form and the highest saddle of the lowest path for long-range travel that a search with elastic bands had found in r²SCAN, without strain and with an older build. r²SCAN relaxed the atoms to 0.005 eV/Å without strain, and to 0.01 at each strain of the series. The saddle, to twice those forces, came from a minimum-mode search that tested its curvature and order once but not its ends, and was mostly followed by relaxations across that mode and our own Newton steps along it. HSE06 and PBEsol each moved the atoms again, without strain. Each method has its own lattice and elastic constants, and its cutoff's middle is 570 eV in r²SCAN, 510 eV in HSE06 and 510 eV in PBEsol. Each relaxed cell was searched for lower electronic states. A strained one starts from the unstrained structure and magnetic order, so another form may come lower under strain. Dipoles come from the stress less the perfect supercell's, averaged over the defect's own symmetry.", "known_error": "This kind missed its check against measurements. The main methods missed five measured migration volumes, all small, by 93% of their mean size on average. Only one was in a host with a gap, germanium, where r²SCAN has the right sign but over twice the size. No saddle's anisotropy was checked. A migration volume can depend on the supercell's size, mostly in oxides and Ge. In r²SCAN a larger supercell changed 13 of 77 migration volumes by over 10% and 0.5 Å³, with a median of 19% among those. Ten of them were among the 32 in oxides, and two among the five in Ge.", "definitions": "Strain and stress are positive in tension. The conventional cell's a lies along x and its b in the plane of x and y, and tensors are listed as xx, yy, zz, yz, xz and xy. The elastic dipole is minus the formation energy's slope in the strain, with the atoms' chemical potentials fixed. The relaxation volume is that energy's slope in the pressure, where 1 Å³ is 6.24 meV/GPa. It's the crystal's change of volume at a fixed number of sites. An atom's listed neighbours are only its nearest, and may leave out bonds that are over about a tenth longer. The barrier is the saddle's energy over the lowest form's, which needn't lie beside it, and leaves out the defect's formation. The migration dipole is the saddle's less the mean over the lowest form's orientations, and a positive migration volume means that pressure raises the barrier. Under biaxial strain the crystal is a film on the named plane with a free face, and under uniaxial stress a bar along the named direction with free sides, both by linear elasticity. Planes or directions that are alike in r²SCAN are listed apart where another method tells them apart. They may be alike only by chance. Otherwise that method's state has less symmetry, or a slight distortion was averaged away in r²SCAN, and then which of them is singled out is arbitrary. Slopes are for the printed orientation under each equivalent plane or direction. The series takes at each sign the one that lowers the energy most, as if the defect could turn, and does so for the form and the saddle separately, so it gives the easiest copy of this hop, which needn't be enough for long-range travel. The barrier's slopes hold only while a strain splits the lowest form's orientations by less than kT.", "notes": ["This charge needn't be the stable one at a given Fermi level.", "The test that the saddle is of first order didn't settle.", "At a biaxial strain of +2% in r²SCAN, the saddle may have changed its form, as an atom moved 0.34 Å.", "At a uniaxial strain of +1% in r²SCAN, the saddle may have changed its form, as an atom moved 0.34 Å and its energy is 16 meV lower than the stresses account for."], "host_crystal": {"space_group": "Fm-3m", "a_b_c_Å": {"r²SCAN": [5.438, 5.438, 5.438], "HSE06": [5.468, 5.468, 5.468], "PBEsol": [5.42, 5.42, 5.42]}, "volume_per_atom_Å3": {"r²SCAN": 13.4, "HSE06": 13.62, "PBEsol": 13.27}, "bulk_modulus_GPa": {"r²SCAN": 89, "HSE06": 83, "PBEsol": 86}, "elastic_constants_in_r²SCAN_GPa": {"C11": 172, "C12": 48, "C44": 35}, "band_gap_eV": {"r²SCAN": 8.03, "HSE06": 9.34, "PBEsol": 7.24}, "gap_under_pressure_meV_per_GPa": {"r²SCAN": 67.1, "HSE06": 76.0, "PBEsol": 67.5}}, "lowest_form": {"charge": 0, "net_spin_μB": 0, "structure_in_r²SCAN": {"point_group_within_0.1_Å": "m-3m", "in_words": "One Zn lies between the sites, with 8 F at 2.50 to 2.51 Å and 6 Ca at 2.83 Å.", "nearest_atoms_Å": ["Zn 0.00 0.00 0.00", "F 1.45 -1.45 1.44", "F 1.45 1.45 1.44", "F -1.45 -1.44 -1.45", "F -1.45 -1.44 1.45", "F 1.45 -1.45 -1.45", "F -1.45 1.45 -1.45", "F -1.45 1.45 1.45", "F 1.45 1.45 -1.45", "Ca 2.83 0.00 0.00", "Ca -2.83 0.00 0.00", "Ca 0.00 2.83 0.00", "Ca 0.00 0.00 -2.83", "Ca 0.00 0.00 2.83", "Ca 0.00 -2.83 0.00"]}, "Bader_charges_and_volumes_in_r²SCAN": "Zn +0.20 e and 14.5 Å³; the perfect host's Ca +1.69 e and 11.3 Å³; the perfect host's F -0.85 e and 14.4 Å³", "elastic_dipole_eV": {"r²SCAN": [12.3, 12.3, 12.3, 0.0, 0.0, 0.0], "HSE06": [12.4, 12.4, 12.4, 0.0, 0.0, 0.0], "PBEsol": [11.6, 11.6, 11.6, 0.0, 0.0, 0.0]}, "relaxation_volume_Å3": {"r²SCAN": 21.9, "HSE06": 23.9, "PBEsol": 21.6}}, "saddle": {"charge": 0, "net_spin_μB": 0, "structure_in_r²SCAN": {"point_group_within_0.1_Å": "m", "in_words": "One Zn has 4 F at 2.45 to 2.47 Å, 3 Ca at 2.62 to 2.63 Å and 1 Ca at 3.03 Å, and lies 0.67 Å from a site of F, which in the perfect crystal has 4 neighbours at a mean 2.35 Å. One F lies between the sites, with 7 F at 2.45 to 2.66 Å, 1 Zn at 2.45 Å, 1 Ca at 2.47 Å and 5 Ca at 2.73 to 2.80 Å. The host's other largest moves are Ca by 0.42 Å, Ca by 0.41 Å and Ca by 0.41 Å.", "nearest_atoms_Å": ["F -0.82 -0.41 -0.81", "Zn 0.82 0.41 0.81", "F -2.41 0.84 0.57", "F 0.42 0.87 3.18", "F 0.51 -2.01 0.48", "F 3.20 0.89 0.45", "F 0.56 0.83 -2.42", "Ca -0.99 2.04 -0.99", "F -2.37 0.86 -2.39", "Ca 1.84 -0.76 -1.29", "Ca -1.28 -0.75 1.85", "Ca 1.98 2.47 1.97", "F -2.42 -2.07 0.48", "F -2.32 -1.97 -2.34", "F 0.48 -2.06 -2.44", "Ca -3.55 -0.56 -0.94", "Ca -0.94 -0.56 -3.59", "Ca -0.93 -3.21 -0.94"]}, "Bader_charges_and_volumes_in_r²SCAN": "Zn +0.15 e and 19.9 Å³; F -0.84 e and 11.7 Å³", "elastic_dipole_eV": {"r²SCAN": [13.5, 11.4, 13.5, 2.2, -2.4, 2.2], "HSE06": [15.3, 12.5, 14.8, 2.1, -2.9, 2.1], "PBEsol": [13.0, 11.6, 13.0, 2.5, -1.3, 2.5]}, "relaxation_volume_Å3": {"r²SCAN": 23.0, "HSE06": 27.3, "PBEsol": 23.2}}, "hop": {"largest_moves_between_its_ends": "Zn by (-1.7, 1.0, -1.7) Å and F by (-1.4, -1.5, -1.4) Å", "barrier_eV": {"r²SCAN": 1.08, "HSE06": 1.1, "PBEsol": 1.15}, "migration_dipole_eV": {"r²SCAN": [1.3, -0.8, 1.3, 2.2, -2.4, 2.2], "HSE06": [2.9, 0.1, 2.4, 2.1, -2.9, 2.1], "PBEsol": [1.3, 0.0, 1.3, 2.5, -1.3, 2.5]}, "migration_volume_Å3": {"r²SCAN": 1.0, "HSE06": 3.5, "PBEsol": 1.7}, "slopes_of_the_barrier": {"meV_per_%_of_biaxial_strain": {"(0 0 1)": {"r²SCAN": 3, "HSE06": -17, "PBEsol": -6}, "(0 1 0)": {"r²SCAN": -30, "HSE06": -53, "PBEsol": -27}, "(1 0 0)": {"r²SCAN": 3, "HSE06": -10, "PBEsol": -6}}, "meV_per_%_of_strain_under_uniaxial_stress": {"[1 1 0], [0 1 1]": {"r²SCAN": -32, "HSE06": -35, "PBEsol": -39}, "[1 -1 0], [0 1 -1]": {"r²SCAN": 33, "HSE06": 28, "PBEsol": 36}, "[1 0 -1]": {"r²SCAN": -43, "HSE06": -56, "PBEsol": -27}, "[1 0 1]": {"r²SCAN": 27, "HSE06": 29, "PBEsol": 13}}}, "classical_rates_with_an_assumed_prefactor_of_1e13_per_s": {"at_400_°C": {"log10_of_hops_per_s": {"r²SCAN": 4.9, "HSE06": 4.7, "PBEsol": 4.4}, "factor_at_1_GPa_of_pressure": {"r²SCAN": 0.9, "HSE06": 0.69, "PBEsol": 0.84}, "range_of_the_methods_in_decades": 0.5}}}, "agreement_of_the_methods": "Each of the defect's volumes and slopes has 3 methods. Of the 10 that aren't close to zero, they differ on the sign of 2 (the biaxial slope for the barrier on (0 0 1) and the biaxial slope for the barrier on (1 0 0)), and their range is a median 51% of the largest size.", "series_in_r²SCAN": {"hydrostatic_pressure": {"volume_change_%": [-1.5, 0.0, 1.5], "pressure_GPa": [1.39, 0.0, -1.29], "lowest_form": {"change_in_formation_energy_meV": [187, 0, -181], "mean_distance_from_Zn_to_its_8_nearest_F_Å": [2.491, 2.504, 2.517]}, "saddle": {"change_in_formation_energy_meV": [193, 0, -194], "mean_distance_from_Zn_to_its_4_nearest_F_Å": [2.45, 2.455, 2.443]}, "barrier_eV": [1.087, 1.08, 1.068]}, "biaxial_strain_on_(0 0 1)_unless_another_is_named": {"strain_%": [-2.0, -1.0, 0.0, 1.0, 2.0], "stress_GPa": [-4.1, -1.99, 0.0, 1.87, 3.64], "volume_change_per_unit_strain": 1.44, "lowest_form": {"change_in_formation_energy_meV": [361, 178, 0, -174, -345], "mean_distance_from_Zn_to_its_8_nearest_F_Å": [2.478, 2.491, 2.504, 2.518, 2.531]}, "saddle": {"plane": ["(0 0 1)", "(0 0 1)", null, "(0 1 0)", "(0 1 0)"], "change_in_formation_energy_meV": [301, 160, 0, -238, -503], "mean_distance_from_Zn_to_its_4_nearest_F_Å": [2.384, 2.411, 2.455, 2.425, 2.447]}, "barrier_eV": [1.02, 1.063, 1.08, 1.017, 0.923]}, "uniaxial_stress_along_[1 1 0]_unless_another_is_named": {"strain_%": [-1.0, 0.0, 1.0], "stress_GPa": [-1.04, 0.0, 1.02], "volume_change_per_unit_strain": 0.38, "lowest_form": {"change_in_formation_energy_meV": [47, 0, -46], "mean_distance_from_Zn_to_its_8_nearest_F_Å": [2.5, 2.504, 2.507]}, "saddle": {"direction": ["[1 -1 0]", null, "[1 0 -1]"], "change_in_formation_energy_meV": [6, 0, -137], "mean_distance_from_Zn_to_its_4_nearest_F_Å": [2.51, 2.455, 2.41]}, "barrier_eV": [1.04, 1.08, 0.989]}}, "run_times": ["r²SCAN relaxation and search for lower states of the perfect supercell, in the DFT code (120 atoms): 142 s on 8 vCPUs (AMD EPYC).", "r²SCAN relaxation and search for lower states, in the DFT code (121 atoms): 204 s on 8 vCPUs (AMD EPYC 9755).", "r²SCAN relaxations and searches for lower states under strain of the perfect supercell, in the DFT code, 6 runs (120 atoms): 189 to 493 s each on 8 vCPUs (AMD EPYC, Intel Xeon).", "r²SCAN relaxations and searches for lower states under strain, in the DFT code (121 atoms): 969 s on 8 vCPUs (AMD EPYC 9755).", "r²SCAN saddle search and search for lower states, in the DFT code (121 atoms): 1,289 s on 8 vCPUs (AMD EPYC 9755).", "r²SCAN saddle searches and searches for lower states under strain, in the DFT code (121 atoms): 3,077 s on 8 vCPUs (AMD EPYC 9755).", "HSE06 relaxation and search for lower states of the perfect supercell, in the DFT code (120 atoms): 22 s on one H200.", "HSE06 relaxation and search for lower states, in the DFT code (121 atoms): 23 s on one H100.", "HSE06 saddle search and search for lower states, in the DFT code (121 atoms): 68 s on one H100.", "PBEsol relaxation and search for lower states of the perfect supercell, in the DFT code (120 atoms): 75 s on 8 vCPUs (AMD EPYC).", "PBEsol relaxation and search for lower states, in the DFT code (121 atoms): 80 s on 8 vCPUs (AMD EPYC 9755).", "PBEsol saddle search and search for lower states, in the DFT code (121 atoms): 106 s on 8 vCPUs (AMD EPYC 9755)."]}